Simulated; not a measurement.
{"formula": "C18H10Br2N2O4", "space_group": "P2_1/c", "property": "relaxed structure and formation energy", "method": {"name": "r²SCAN+rVV10", "program": "dft", "known_error": "On molecular and organic crystals with hydrogen in our tests, none with a Hubbard U, it put 14 formation energies 0.1 eV per atom below their measured enthalpies, and made volumes 5% too small, on average. Its competing phases and elements may have used any of our builds. Put on one zero, their energies agreed within 0.13 meV per atom in nine of ten, but about one magnetic run in fifty ended in another state."}, "notes": ["The hull is built from a list of measured and predicted phases of these elements, in the same method. Most of those were relaxed by a learned potential and then loosely by DFT, which in a few left the potential's cell as it was.", "The formation energy leaves out zero-point energy, which matters with so much hydrogen.", "The cohesive energy is relative to free atoms, and not to free molecules.", "An organic compound can lie far above the hull and still keep, since its bonds change only over high barriers.", "The groups are judged by their atoms' distances, and leave out bonds to metals.", "A label such as C1 counts that element's sites, in the structure's order.", "The formation energy is relative to graphite, H₂ molecules, O₂ molecules, N₂ molecules and solid Br₂.", "Our list of phases has no other structure of this formula, so none was compared."], "caution": "Some of these results are doubtful; see the notes after them.", "values": {"formation_energy_eV_per_atom": -0.14, "energy_above_hull_meV_per_atom": 322, "cohesive_energy_eV_per_atom": 5.31, "band_gap_eV": 1.44, "gap_is_direct": true, "least_direct_gap_eV": 1.44, "density_g_per_cm3": 1.97, "volume_Å3_per_atom": 11.19, "magnetic_order": "none", "covalent_groups_of_non_metals_per_formula_unit": {"C12H8N2": 1, "C6H2Br2O4": 1}, "dimensions_of_bonding": 0, "is_polar": false, "nearest_neighbours_Å": {"H–O": 1.05, "C–H": 1.08, "C–O": 1.22, "C–N": 1.34, "C–C": 1.36, "C–Br": 1.89}, "neighbours": {"C1, C3, C5 and C6": "1 H at 1.08 Å and 2 C at 1.37 to 1.42 Å (C–C–C 119 to 121°)", "C2 and C4": "1 N at 1.34 Å and 2 C at 1.42 to 1.44 Å", "C7 and C8": "1 O at 1.22 to 1.30 Å and 2 C at 1.36 to 1.52 Å", "C9": "2 C at 1.36 and 1.44 Å (122° apart) and 1 Br at 1.89 Å", "H1, H2, H3 and H4": "1 C at 1.08 Å", "H5": "1 O at 1.05 Å, facing 1 N at 1.57 Å (O–H···N 162°)", "O1": "1 C at 1.22 Å", "O2": "1 H at 1.05 Å and 1 C at 1.30 Å", "N": "2 C at 1.34 Å (119° apart)", "Br": "1 C at 1.89 Å"}, "lowest_mixture_of_other_formulas": [{"formula": "C", "share_of_atoms": 0.458}, {"formula": "NH4Br", "space_group": "P-43m", "share_of_atoms": 0.333, "formation_energy_eV_per_atom": -0.6, "structure_is_from": "the Materials Project"}, {"formula": "CO2", "space_group": "Pa-3", "share_of_atoms": 0.125, "formation_energy_eV_per_atom": -1.384, "structure_is_from": "the Materials Project"}, {"formula": "H2O", "space_group": "R-3", "share_of_atoms": 0.083, "formation_energy_eV_per_atom": -1.067, "structure_is_from": "the Materials Project"}], "energy_above_that_mixture_meV_per_atom": 322}, "measured": ["Measured at 293 K: a = 12.299 Å, b = 4.811 Å, c = 15.153 Å and β = 107.60° (Horiuchi et al., Journal of Materials Chemistry, 2009; COD 7200924). The relaxed volume is 5.7% smaller. In the measured cell, the relaxed fractional coordinates put every atom but H within 0.14 Å of its measured place, and every H within 0.28 Å. A measured place of H is often rough, above all where it was found with X-rays, which hardly see H and put it too near the atom that it is bonded to.", "Measured: volume 11.16 Å³/atom (300 K, diffraction).", "Measured: volume 11.87 Å³/atom (293 K, diffraction)."], "structure": {"cell": {"a": 12.081, "b": 4.88, "c": 14.307, "beta": 107.22}, "sites": [["C", "4e", 0.0004, 0.0661, 0.1638], ["C", "4e", 0.0414, 0.1997, 0.4537], ["C", "4e", 0.0794, 0.0857, 0.904], ["C", "4e", 0.0808, 0.6443, 0.0689], ["C", "4e", 0.121, 0.4884, 0.6864], ["C", "4e", 0.1608, 0.6948, 0.6404], ["C", "4e", 0.3821, 0.5922, 0.9577], ["C", "4e", 0.4152, 0.1178, 0.54], ["C", "4e", 0.4731, 0.7049, 0.9239], ["H", "4e", 0.0291, 0.731, 0.299], ["H", "4e", 0.1711, 0.041, 0.9216], ["H", "4e", 0.1818, 0.136, 0.2409], ["H", "4e", 0.2525, 0.7367, 0.6562], ["H", "4e", 0.2509, 0.1233, 0.5432], ["O", "4e", 0.2793, 0.6504, 0.9244], ["O", "4e", 0.3329, 0.2097, 0.573], ["N", "4e", 0.1186, 0.0551, 0.5221], ["Br", "4e", 0.4342, 0.5284, 0.3239]], "relaxed_in": "r²SCAN+rVV10", "before_relaxation": {"source": "a measured one from the Crystallography Open Database", "space_group": "P2_1/c", "cell": {"a": 12.299, "b": 4.811, "c": 15.153, "beta": 107.6}, "sites": [["C", "4e", 0.0087, 0.0474, 0.1643], ["C", "4e", 0.0379, 0.1974, 0.4527], ["C", "4e", 0.0708, 0.0896, 0.9013], ["C", "4e", 0.081, 0.6372, 0.0667], ["C", "4e", 0.1245, 0.5101, 0.6842], ["C", "4e", 0.1612, 0.7102, 0.6369], ["C", "4e", 0.3844, 0.5862, 0.9589], ["C", "4e", 0.417, 0.1166, 0.5384], ["C", "4e", 0.4738, 0.6991, 0.9255], ["H", "4e", 0.0147, 0.6889, 0.3016], ["H", "4e", 0.1491, 0.044, 0.9133], ["H", "4e", 0.1784, 0.0915, 0.2314], ["H", "4e", 0.2405, 0.7479, 0.6508], ["H", "4e", 0.268, 0.119, 0.543], ["O", "4e", 0.2838, 0.6459, 0.9254], ["O", "4e", 0.3353, 0.2103, 0.5696], ["N", "4e", 0.1162, 0.0595, 0.5186], ["Br", "4e", 0.4336, 0.5473, 0.3269]]}}, "notes_on_the_results": {"notes": ["DFT reaches this structure both by itself and after a learned potential has taken the relaxation's first steps. No distortion of lower symmetry was looked for, except any that an order of spins or orbitals brings, so the crystal may be unstable against one.", "Its volume ends 6% smaller than in the measured structure from which it began. The calculation leaves out thermal and zero-point expansion.", "The strongest bonds, judged by their lengths, form separate C₁₂H₈N₂ and C₆H₂O₄Br₂ groups, and the shortest contact between those is H–N at 1.57 Å. Between atoms other than H it is O–N at 2.59 Å.", "No moments survive from a start with parallel spins.", "The band gap is direct, at the zone-boundary point k = (0, 0.5, 0.5). The conduction bands are as low at the zone-boundary point k = (0.5, 0.5, −0.5), to within 0.01 eV. Here k is in the reciprocal axes of the conventional cell.", "In our tests on crystals of molecules, so narrow a gap in r²SCAN+rVV10 was typically 25 to 40% narrower than HSE06's, which may itself be too narrow."]}, "run_times": {"relaxation_and_ground_state": ["The learned potential PET-MAD, first guess at the structure, which DFT may not use (72 atoms): 34 s on 4 vCPUs (AMD EPYC).", "r²SCAN+rVV10 single point, 2 runs (72 atoms, spin-polarised): 29 s (15 k-points) and 46 s (12 k-points) on 16 vCPUs (Intel Xeon).", "r²SCAN+rVV10 relaxation, 3 runs (72 atoms): from 37 s (12 k-points, 12 steps) to 58 s (12 k-points, 14 steps) on 16 vCPUs (Intel Xeon), summing to 2.4 min.", "r²SCAN+rVV10 single point with band energies, 5 runs (72 atoms, 16 k-points): from 9 s (bands at 9 k-points) to 72 s (bands at 46 k-points) on 16 vCPUs, summing to 3.5 min.", "Together these used 1.9 vCPU-hours."]}}